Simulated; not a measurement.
{"material": "Au(001) on Mg-ended KMgF₃(001) (cubic perovskite structure)", "family": "metal films on oxides and halides", "design": {"metal": "Au(001)", "substrate": "KMgF3(001):Mg"}, "interface": "Au(001) on Mg-ended KMgF₃(001) (cubic perovskite structure)", "metal_structure": "fcc", "model": "A clean film on a clean face, at 0 K. It is strained to a common cell with at least six of its atoms to a layer, and never to a smaller one or a multiple of that, even where the two lattices match, so it usually meets the face at many different sites. The work of adhesion is the work to part them, or twice the metal's surface energy if that is less. The contact angle follows from it by the Young–Dupré equation.", "method": "r²SCAN+rVV10 with PAW at 450 eV, in the DFT code. The learned potential PET-MAD searched for the face's reconstruction and the film's placing, and DFT relaxed the lowest that it found, with the ceramic's lower half held and the film's outer layers rigid. There is no dipole correction. Each material's crystal and surface energy, and an insulator's band edges, were calculated once beforehand, and aren't among this design's timed runs.", "check_against_measurements": {"summary": "The work of adhesion was compared with published wetting, mostly read at second hand (Harding 1970, Ogino 1973, Li 1992, Gladkikh 2015, and others). Nearly all is of liquid drops, whose works were divided by 0.78, the median ratio of the liquids' measured tensions to the calculated surface energies. On 46 pairs, changes were 0.73 J/m² off, against 0.84 for predicting none, but changes of substrate alone were no better than predicting none, and Fe, Co and Ni on silica came out about 1 J/m² too low. So the least change is supported only for a change of metal. A single contact angle, fitted to all pairs, does better, at 0.60. Pairs that reacted in the laboratory were left out, though some are allowed here, such as Ti on MgO. The angle was not scored, and the height and the barrier are unchecked. Three pairs that were found later, on Y₂O₃ and BaTiO₃, were missed by 0.4 to 0.6 J/m², and leave those figures nearly as they are. Only 16 of the listed crystals were compared, so the rest are unchecked, as are films of Sb, Bi and compounds.", "properties": {"work of adhesion": {"bar": "missed, with an error in a change of 0.73 J/m² where at most 0.45 was allowed, and 73% of signs right where 80% were needed", "least_change_taken_as_resolved": "0.8 J/m²"}}, "failed": {"a work of adhesion's change between two substrates": "an error in a change of 0.68 J/m², against a bar of 0.45 and 0.60 for predicting no change"}}, "warnings": ["This face's ending names its highest atoms, or an ionic crystal's highest cation, which needn't make up its whole outer plane."], "work_of_adhesion_J_per_m2": 0.51, "work_to_part_J_per_m2": 0.51, "work_to_part_before_sides_relax_J_per_m2": 0.52, "work_to_part_by_PET_MAD_J_per_m2": 0.2, "given_back_as_sides_relax_J_per_m2": {"film": 0.0, "ceramic": 0.01}, "contact_angle_degrees": 129, "metal_surface_energy_J_per_m2": 1.39, "ceramic_surface_energy_mean_of_both_faces_J_per_m2": 0.71, "first_layer_above_highest_ceramic_atom_angstrom": 2.76, "first_layer_to_nearest_ceramic_atom": {"Au–K": {"least_angstrom": 4.84, "mean_angstrom": 5.09, "film_atoms": 9, "film_atoms_near_the_least": 7, "near_means_within_angstrom": 0.35}, "Au–F": {"least_angstrom": 2.76, "mean_angstrom": 3.0, "film_atoms": 9, "film_atoms_near_the_least": 8, "near_means_within_angstrom": 0.35}, "Au–Mg": {"least_angstrom": 2.98, "mean_angstrom": 3.27, "film_atoms": 9, "film_atoms_near_the_least": 6, "near_means_within_angstrom": 0.35}}, "in_the_top_angstrom_of_a_cell_of_the_bare_face": "2 F and 1 Mg", "area_angstrom2": 78.5, "film_principal_strains": [0.0186, 0.0186], "angle_as_laid_between_film_shortest_in_plane_bond_and_face_shortest_repeat_degrees": 26.6, "k_mesh": [3, 3, 1], "electron_barrier_with_HSE06_edges_eV": 5.05, "ceramic_HSE06_gap_on_its_mesh_eV": 9.72, "barrier_range_over_the_middle_atoms_eV": 0.1, "barrier_definition": "The bulk's HSE06 conduction edge, lined up on the electrostatic potential at the slab's middle atoms, less the slab's r²SCAN+rVV10 Fermi level. The range is the span of those atoms' line-ups. That span is between single sites of a thin, relaxed slab, and isn't the mean's error. In 173 test designs the innermost atoms alone moved the mean by at most about 0.25 eV.", "bulk_HSE06_and_r2SCAN_edges_seconds_on_16_CPUs": 21, "crystals": ["KMgF₃ is indexed in Pm-3m, with a = 3.962 Å, as DFT relaxed it. It started from the Crystallography Open Database's entry 9006966, which PET-MAD relaxed first."], "structure_relaxed_by_PET_MAD": {"cell_angstrom": [[3.962, 7.924, 0.0], [-7.924, 3.962, 0.0], [0.0, 0.0, 29.898]], "elements": ["K", "K", "K", "K", "K", "F", "F", "F", "F", "F", "Mg", "Mg", "Mg", "Mg", "Mg", "F", "F", "F", "F", "F", "F", "F", "F", "F", "F", "K", "K", "K", "K", "K", "F", "F", "F", "F", "F", "Mg", "Mg", "Mg", "Mg", "Mg", "F", "F", "F", "F", "F", "F", "F", "F", "F", "F", "K", "K", "K", "K", "K", "F", "F", "F", "F", "F", "Mg", "Mg", "Mg", "Mg", "Mg", "F", "F", "F", "F", "F", "F", "F", "F", "F", "F", "Au", "Au", "Au", "Au", "Au", "Au", "Au", "Au", "Au", "Au", "Au", "Au", "Au", "Au", "Au", "Au", "Au", "Au", "Au", "Au", "Au", "Au", "Au", "Au", "Au", "Au", "Au", "Au", "Au", "Au", "Au", "Au", "Au", "Au", "Au", "Au"], "positions_angstrom": [[-3.962, 3.962, 5.567], [-3.962, 7.924, 5.567], [-7.924, 3.962, 5.567], [0.0, 3.962, 5.567], [0.0, 7.924, 5.567], [-1.981, 5.943, 5.5], [-1.981, 9.905, 5.5], [-5.943, 5.943, 5.5], [1.981, 5.943, 5.5], [-1.981, 1.981, 5.5], [-1.981, 5.943, 7.466], [-1.981, 9.906, 7.466], [-5.943, 5.943, 7.466], [1.981, 5.943, 7.466], [-1.981, 1.981, 7.466], [-3.962, 5.943, 7.494], [-3.962, 9.905, 7.494], [0.0, 1.981, 7.494], [0.0, 5.943, 7.494], [-3.962, 1.981, 7.494], [-1.981, 3.962, 7.494], [-1.981, 7.924, 7.494], [-5.943, 3.962, 7.494], [1.981, 3.962, 7.494], [1.981, 7.924, 7.494], [-3.962, 3.962, 9.465], [-3.962, 7.924, 9.465], [0.0, 0.0, 9.465], [0.0, 3.962, 9.465], [0.0, 7.924, 9.465], [-1.981, 5.943, 9.465], [-1.981, 9.905, 9.465], [-5.943, 5.943, 9.465], [1.981, 5.943, 9.465], [-1.981, 1.981, 9.465], [-1.978, 5.944, 11.448], [-1.979, 9.908, 11.451], [-5.943, 5.946, 11.45], [1.984, 5.945, 11.451], [-1.98, 1.982, 11.452], [-3.962, 5.945, 11.455], [-3.96, 9.907, 11.456], [-0.001, 1.982, 11.455], [0.004, 5.944, 11.454], [-3.961, 1.982, 11.457], [-1.981, 3.961, 11.456], [-1.98, 7.926, 11.456], [-5.943, 3.965, 11.457], [1.982, 3.965, 11.457], [1.982, 7.925, 11.459], [-3.961, 3.968, 13.468], [-3.954, 7.926, 13.468], [-7.919, 3.966, 13.476], [0.002, 3.964, 13.469], [0.003, 7.923, 13.471], [-1.97, 5.94, 13.428], [-1.978, 9.913, 13.438], [-5.953, 5.952, 13.435], [1.992, 5.949, 13.442], [-1.982, 1.975, 13.443], [-1.98, 5.948, 15.382], [-1.974, 9.907, 15.397], [-5.931, 5.951, 15.393], [1.987, 5.937, 15.398], [-1.984, 1.992, 15.398], [-3.958, 5.959, 15.42], [-3.956, 9.912, 15.47], [-0.0, 2.005, 15.458], [0.008, 5.917, 15.439], [-3.96, 1.976, 15.476], [-2.011, 3.964, 15.452], [-1.965, 7.928, 15.422], [-5.942, 3.967, 15.436], [2.003, 3.966, 15.47], [1.982, 7.925, 15.483], [-1.952, 6.33, 18.349], [0.688, 5.021, 18.291], [-4.601, 7.621, 18.292], [-3.255, 3.692, 18.291], [-0.627, 2.348, 18.289], [-5.914, 4.997, 18.315], [-0.645, 8.972, 18.293], [2.014, 7.638, 18.278], [-3.26, 10.273, 18.296], [-2.624, 8.316, 20.313], [0.041, 6.999, 20.309], [2.664, 5.663, 20.295], [-3.941, 5.658, 20.315], [-1.283, 4.333, 20.307], [1.343, 3.027, 20.302], [-5.248, 3.018, 20.304], [-2.609, 1.702, 20.294], [0.02, 0.372, 20.304], [-1.954, 6.329, 22.348], [0.687, 5.008, 22.348], [-4.596, 7.65, 22.348], [-3.275, 3.688, 22.348], [-0.634, 2.367, 22.348], [-5.916, 5.008, 22.348], [-0.634, 8.971, 22.348], [2.008, 7.65, 22.348], [-3.275, 10.291, 22.348], [-2.615, 8.31, 24.398], [0.027, 6.99, 24.398], [2.668, 5.669, 24.398], [-3.935, 5.669, 24.398], [-1.294, 4.348, 24.398], [1.347, 3.027, 24.398], [-5.256, 3.027, 24.398], [-2.615, 1.707, 24.398], [0.027, 0.386, 24.398]]}, "structure_relaxed_by_DFT": {"cell_angstrom": [[3.962, 7.924, 0.0], [-7.924, 3.962, 0.0], [0.0, 0.0, 29.898]], "elements": ["K", "K", "K", "K", "K", "F", "F", "F", "F", "F", "Mg", "Mg", "Mg", "Mg", "Mg", "F", "F", "F", "F", "F", "F", "F", "F", "F", "F", "K", "K", "K", "K", "K", "F", "F", "F", "F", "F", "Mg", "Mg", "Mg", "Mg", "Mg", "F", "F", "F", "F", "F", "F", "F", "F", "F", "F", "K", "K", "K", "K", "K", "F", "F", "F", "F", "F", "Mg", "Mg", "Mg", "Mg", "Mg", "F", "F", "F", "F", "F", "F", "F", "F", "F", "F", "Au", "Au", "Au", "Au", "Au", "Au", "Au", "Au", "Au", "Au", "Au", "Au", "Au", "Au", "Au", "Au", "Au", "Au", "Au", "Au", "Au", "Au", "Au", "Au", "Au", "Au", "Au", "Au", "Au", "Au", "Au", "Au", "Au", "Au", "Au", "Au"], "positions_angstrom": [[-3.962, 3.962, 5.567], [-3.962, 7.924, 5.567], [-7.924, 3.962, 5.567], [0.0, 3.962, 5.567], [0.0, 7.924, 5.567], [-1.981, 5.943, 5.5], [-1.981, 9.905, 5.5], [-5.943, 5.943, 5.5], [1.981, 5.943, 5.5], [-1.981, 1.981, 5.5], [-1.981, 5.943, 7.466], [-1.981, 9.906, 7.466], [-5.943, 5.943, 7.466], [1.981, 5.943, 7.466], [-1.981, 1.981, 7.466], [-3.962, 5.943, 7.494], [-3.962, 9.905, 7.494], [0.0, 1.981, 7.494], [0.0, 5.943, 7.494], [-3.962, 1.981, 7.494], [-1.981, 3.962, 7.494], [-1.981, 7.924, 7.494], [-5.943, 3.962, 7.494], [1.981, 3.962, 7.494], [1.981, 7.924, 7.494], [-3.962, 3.962, 9.465], [-3.962, 7.924, 9.465], [0.0, 0.0, 9.465], [0.0, 3.962, 9.465], [0.0, 7.924, 9.465], [-1.981, 5.943, 9.465], [-1.981, 9.905, 9.465], [-5.943, 5.943, 9.465], [1.981, 5.943, 9.465], [-1.981, 1.981, 9.465], [-1.98, 5.943, 11.448], [-1.98, 9.907, 11.45], [-5.944, 5.946, 11.45], [1.984, 5.945, 11.45], [-1.982, 1.98, 11.45], [-3.962, 5.945, 11.478], [-3.96, 9.907, 11.476], [-0.001, 1.982, 11.476], [0.003, 5.944, 11.477], [-3.962, 1.982, 11.477], [-1.981, 3.96, 11.477], [-1.979, 7.925, 11.477], [-5.943, 3.965, 11.476], [1.982, 3.965, 11.477], [1.982, 7.924, 11.476], [-3.963, 3.97, 13.48], [-3.954, 7.923, 13.48], [-7.918, 3.966, 13.482], [-0.001, 3.965, 13.48], [-0.003, 7.92, 13.48], [-1.972, 5.937, 13.445], [-1.979, 9.914, 13.452], [-5.956, 5.953, 13.451], [1.994, 5.951, 13.458], [-1.984, 1.969, 13.458], [-1.982, 5.944, 15.394], [-1.975, 9.907, 15.4], [-5.937, 5.952, 15.4], [1.987, 5.939, 15.405], [-1.987, 1.987, 15.405], [-3.962, 5.955, 15.459], [-3.957, 9.915, 15.51], [-0.005, 1.998, 15.498], [0.008, 5.924, 15.478], [-3.96, 1.974, 15.511], [-2.003, 3.96, 15.484], [-1.968, 7.928, 15.459], [-5.941, 3.968, 15.478], [1.998, 3.967, 15.505], [1.983, 7.924, 15.523], [-1.961, 6.326, 18.346], [0.675, 5.024, 18.276], [-4.61, 7.613, 18.266], [-3.251, 3.692, 18.266], [-0.629, 2.35, 18.282], [-5.916, 4.994, 18.311], [-0.661, 8.97, 18.276], [2.003, 7.64, 18.27], [-3.272, 10.275, 18.285], [-2.634, 8.313, 20.249], [0.037, 7.0, 20.25], [2.66, 5.658, 20.225], [-3.944, 5.654, 20.253], [-1.286, 4.328, 20.248], [1.343, 3.028, 20.237], [-5.247, 3.014, 20.238], [-2.617, 1.701, 20.224], [0.016, 0.369, 20.249], [-1.955, 6.324, 22.216], [0.686, 5.003, 22.216], [-4.597, 7.645, 22.216], [-3.276, 3.682, 22.216], [-0.635, 2.362, 22.216], [-5.917, 5.003, 22.216], [-0.635, 8.965, 22.216], [2.007, 7.645, 22.216], [-3.276, 10.286, 22.216], [-2.616, 8.305, 24.267], [0.026, 6.984, 24.267], [2.667, 5.664, 24.267], [-3.936, 5.664, 24.267], [-1.295, 4.343, 24.267], [1.346, 3.022, 24.267], [-5.257, 3.022, 24.267], [-2.616, 1.702, 24.267], [0.026, 0.381, 24.267]]}, "run_times": ["search of a film's placings with PET-MAD (111 atoms): 53 s on 16 vCPUs (AMD EPYC).", "r²SCAN+rVV10 relaxation of a slab, 5 runs (36 to 111 atoms): 54 to 164 s each on 16 vCPUs (AMD EPYC).", "r²SCAN+rVV10 levels of a slab (111 atoms): 98 s on 16 vCPUs (AMD EPYC)."]}